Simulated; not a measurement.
{"formula": "LiY5Mo2O12", "space_group": "Cm", "property": "magnetic ground state among collinear orders", "method": {"name": "r²SCAN+U (U = 2.7 eV on Mo)", "program": "dft", "known_error": "On oxides and halides with a U in our tests, it told rightly whether a magnet has a net moment or is an antiferromagnet in 158 of 184, missed measured ordered moments by 0.3 μB on average, and gave an order to 10 of 11 that really have none. Its competing phases and elements may have used any of our builds. Put on one zero, their energies agreed within 0.13 meV per atom in nine of ten, but about one magnetic run in fifty ended in another state."}, "notes": ["The moments are spins alone, and a site's is that within a sphere whose radius is about 0.4 of its atom's shortest bond. That holds only a third to three quarters of a 4d or 5d ion's spin.", "A label such as O2 counts that element's sites, in the structure's order.", "The gap in r²SCAN+U may be too narrow, but a U on Mo or W can also open a gap in a crystal that is really a metal."], "caution": "Some of these results are doubtful; see the notes after them.", "values": {"magnetic_order": "antiferromagnetic", "kind_of_order_is_decided_in_this_method": true, "net_moment_μB_per_formula_unit": 0.0, "site_moments_μB": {"Mo": [0.92, -0.92], "O2": [0.06, -0.06]}, "list_of_orders": [{"order": "the ground state's order (spins opposed in all of the Mo–Mo pairs at 2.55 Å, none at 3.20 Å, half at 6.18 Å and none at 7.52 Å)", "energy_meV_per_magnetic_atom": -109}, {"order": "spins opposed in all of the Mo–Mo pairs at 2.55 Å, none at 3.20 Å, half at 6.18 Å and all at 7.52 Å", "energy_meV_per_magnetic_atom": -109}, {"order": "spins opposed in all of the Mo–Mo pairs at 2.55 Å, all at 3.20 Å, all at 6.18 Å and none at 7.52 Å", "energy_meV_per_magnetic_atom": -105}, {"order": "spins opposed in all of the Mo–Mo pairs at 2.55 Å, all at 3.20 Å, all at 6.18 Å and all at 7.52 Å", "energy_meV_per_magnetic_atom": -105}, {"order": "parallel spins (0.5 μB on Mo)", "energy_meV_per_magnetic_atom": 0}]}, "structure": {"cell": {"a": 12.374, "b": 5.803, "c": 7.472, "beta": 107.23}, "sites": [["Li", "2a", 0.002, 0, 0.0045], ["Y", "2a", 0.1529, 0, 0.7745], ["Y", "2a", 0.1648, 0, 0.3245], ["Y", "2a", 0.5376, 0, 0.4962], ["Y", "2a", 0.536, 0, 0.9649], ["Y", "2a", 0.8408, 0, 0.6315], ["Mo", "4b", 0.3421, 0.27, 0.1376], ["O", "2a", 0.3454, 0, 0.9566], ["O", "2a", 0.3476, 0, 0.331], ["O", "2a", 0.8408, 0, 0.3339], ["O", "2a", 0.846, 0, 0.9278], ["O", "4b", 0.0109, 0.247, 0.2072], ["O", "4b", 0.1764, 0.234, 0.0465], ["O", "4b", 0.1879, 0.2506, 0.5606], ["O", "4b", 0.4988, 0.2538, 0.7162]], "relaxed_in": "r²SCAN+U (U = 2.7 eV on Mo)", "starting_structure": "a calculated one from the Materials Project"}, "ground_state": {"method": "r²SCAN+U", "program": "dft", "energy_above_hull_meV_per_atom": 47}, "notes_on_the_results": {"notes": ["By their coarse meshes of k-points, the list's energies can be several meV off.", "The crystal lies 47 meV per atom above another structure of this formula, one from the Materials Project in space group P-1.", "Spins are opposed in all of the Mo–Mo pairs at 2.67 Å and in none at 3.13 Å. The spins form (110) layers 2.4 to 2.8 Å apart, two up and two down.", "This is the lowest state found from 14 collinear starts. The list's distances and energies, per Mo, are from rougher runs with fewer k-points, on the structure relaxed from parallel spins. With the two compared states relaxed and with the full k-points, this state lies 137 meV per Mo below parallel spins. The list leaves out further states, from −104 up.", "The electrons with a U may settle in several states, and this is the lowest that a search found in this cell.", "A U works against bonds between atoms of Mo or W, and favours moments in their place: in our tests with r²SCAN, it removed the pairs of MoO₂'s measured structure, and took the real La₂Mo₂O₇ from 9 to 67 meV per atom above the hull. This crystal has such bonds, so its energy above the hull is probably too high. Here such atoms have moments and lie near enough to bond, so those moments, the structure and any gap may be false."]}}